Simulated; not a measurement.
{"formula": "Mg2CoZn", "space_group": "Imm2", "property": "relaxed structure and formation energy", "method": {"name": "r²SCAN", "program": "dft", "known_error": "On magnetic metals in our tests, it missed measured formation enthalpies by 0.08 eV per atom and volumes by 2% on average. Its competing phases and elements may have used any of our builds. Put on one zero, their energies agreed within 0.13 meV per atom in nine of ten, but about one magnetic run in fifty ended in another state."}, "notes": ["A learned potential took the relaxation's first steps, and DFT finished it. No distortion of lower symmetry was looked for, except any that an order of spins or orbitals brings, so the crystal may be unstable against one.", "The hull is built from a list of measured and predicted phases of these elements, in the same method. Most of those were relaxed by a learned potential and then loosely by DFT, which in a few left the potential's cell as it was.", "In our tests the cohesive energies of 22 transition metals missed by 0.4 eV per atom on average, and a compound carries its elements' errors in proportion.", "The states at the Fermi level are averaged over about 0.1 eV.", "A label such as Mg1 counts that element's sites, in the structure's order.", "The formation energy is relative to hcp Mg, ferromagnetic fcc Co (lower in r²SCAN than its usual form) and hcp Zn.", "r²SCAN puts the magnetic metals Cr, Fe and Co too low in energy beside many of their compounds, so one that has been made can seem unstable, most of all where that element is among its competing phases. In our tests, the formation energies of CoSb, Co₂P, Zr₂Co, HfCo₂, FeGe, FeSi and Cr₃Si lay about 0.1 to 0.2 eV per atom above measured ones, but those of Pt's alloys with Cr or Fe (CrPt₃, FePt, FePt₃ and Fe₃Pt) lay about as far below.", "r²SCAN can give a metal moments that are too large, or that the real one lacks, and can choose the wrong order."], "structure": {"cell": {"a": 3.179, "b": 4.445, "c": 9.065}, "sites": [["Mg", "2a", 0, 0, 0], ["Mg", "2b", 0, 0.5, 0.2175], ["Co", "2a", 0, 0, 0.4738], ["Zn", "2b", 0, 0.5, 0.7658]], "relaxed_in": "r²SCAN", "before_relaxation": {"source": "a calculated one from the Alexandria database", "space_group": "Imm2", "cell": {"a": 3.099, "b": 4.443, "c": 9.149}, "sites": [["Mg", "2a", 0, 0, 0], ["Mg", "2b", 0, 0.5, 0.2143], ["Co", "2a", 0, 0, 0.4784], ["Zn", "2b", 0, 0.5, 0.7724]]}}, "values": {"formation_energy_eV_per_atom": 0.03, "energy_above_hull_meV_per_atom": 95, "cohesive_energy_eV_per_atom": 2.38, "band_gap_eV": 0.0, "states_at_fermi_level_per_eV_per_atom": 0.3, "unenhanced_sommerfeld_coefficient_mJ_per_K2_per_mol_of_atoms": 0.7, "density_g_per_cm3": 4.48, "volume_Å3_per_atom": 16.01, "magnetic_order": "antiferromagnetic", "kind_of_order_is_decided_in_this_method": true, "net_moment_μB_per_formula_unit": 0.0, "dimensions_of_bonding": 3, "is_polar": true, "nearest_neighbours_Å": {"Co–Zn": 2.47, "Mg–Co": 2.72}, "neighbours": {"Mg1": "4 Co at 2.74 Å, 4 Zn (2 at 2.89 and 2 at 3.07 Å) and 6 Mg (2 at 2.97, 2 at 3.01 and 2 at 3.18 Å)", "Mg2": "4 Co (2 at 2.72 and 2 at 3.22 Å), 4 Zn at 2.77 Å and 6 Mg (2 at 2.97, 2 at 3.01 and 2 at 3.18 Å)", "Co": "2 Zn at 2.47 Å (80° apart), 8 Mg (2 at 2.72, 4 at 2.74 and 2 at 3.22 Å) and 2 Co at 3.18 Å", "Zn": "2 Co at 2.47 Å (80° apart) and 8 Mg (4 at 2.77, 2 at 2.89 and 2 at 3.07 Å)"}, "shortest_distances_of_other_pairs_Å": {"Zn–Zn": 3.18}, "lowest_mixture_of_other_formulas": [{"formula": "MgCoZn", "space_group": "Imma", "share_of_atoms": 0.75, "formation_energy_eV_per_atom": -0.087, "structure_is_from": "the Materials Project"}, {"formula": "Mg", "share_of_atoms": 0.25}], "energy_above_that_mixture_meV_per_atom": 95}, "notes_on_the_results": {"notes": ["Another structure of this formula, one built by analogy in space group Fm-3m, lies 23 meV per atom above the crystal.", "Its electrons could fill whole bands, but these overlap the next by at least 0.76 eV."]}, "run_times": {"relaxation_and_ground_state": ["The learned potential PET-OMat, first guess at the structure, which DFT may not use (4 atoms): 8 s on 4 vCPUs (AMD EPYC).", "r²SCAN single point, 11 runs: from 7 s (4 atoms, 480 k-points, light settings) to 48 s (8 atoms, 288 k-points, spin-polarised, light settings) on 4 vCPUs, summing to 4.2 min.", "r²SCAN single point, 4 runs (spin-polarised): from 12 s (16 atoms, 120 k-points, light settings) to 17 s (16 atoms, 140 k-points, light settings) on 16 vCPUs (AMD EPYC), summing to 61 s.", "r²SCAN relaxation, 4 runs (spin-polarised): from 13 s (4 atoms, 576 k-points, 7 steps) to 39 s (4 atoms, 3,200 k-points, 6 steps) on 16 vCPUs (AMD EPYC), summing to 84 s.", "r²SCAN single point with band energies (8 atoms, 800 k-points, bands at 476 k-points, spin-polarised): 42 s on 16 vCPUs (AMD EPYC).", "Together these used 67 vCPU-minutes."]}}